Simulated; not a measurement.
{"material": "amorphous Si₅₁B₃₄Y₁₅ oxynitride with 51% N", "family": "silicate glasses and oxynitrides", "design": {"base": "Si", "second": "B", "second_percent": 34, "third": "Y", "third_percent": 15, "fourth": null, "fourth_percent": 0, "nitrogen": 51}, "nominal_atomic_percent": {"B": 14.18, "N": 29.74, "O": 28.57, "Si": 21.26, "Y": 6.25}, "method": "One cell of this glass, which learned potentials quenched from the melt and DFT then relaxed. One cell's values scatter about the glass's. Springs kept the hot anions from pairing. So fast a quench leaves more disorder than a real glass has, and the composition may really crystallise or unmix. VASP then calculated the cells in r²SCAN+rVV10 at one k-point, without spin. A cell counts as relaxed if no force is over 0.15 eV/Å. A learned potential proposes how the ions follow a strain or a field, and directions in which it slides are pinned. That can leave one cell's modulus a fifth too high. The moduli are Voigt's averages, an upper bound. Neighbours are counted within 1.32 times the cation's usual distance to its three nearest anions, and their means are over the cations. The mean bond length averages each kind of bond's median. The formation energy is from the elements' crystals and molecules, whose runs had their own cutoff and k-meshes, with no correction. The electrons' responses are plain r²SCAN's. The spectrum is of independent electrons on a finer mesh, with the empty bands raised by HSE06's shift. Tauc's line is fitted where α is 30,000 to 200,000 per cm, and no gap is given where it ends well below the cells' lowest transitions. The index is at 633 nm, from ε∞ in a finite field, with that spectrum's dispersion.", "check_against_measurements": {"summary": "Against measurements on dense films and bulk glasses of oxides and oxynitrides, this method's mean error, and its root-mean-square error in a change, were: density 1% low and 5% (45 cases); Young's modulus 18% low and 21% (29 cases); index 1% high and 3% (34 cases); dielectric constant κ 3% low and 37% (76 cases); Tauc gap 13% low and 23% (31 cases, and 1 with no value). Over amorphous materials of all sorts, they were 1% high and 2% for 50 bond lengths, and 1% high and 13% for 53 coordination numbers. No formation energy or thermal conductivity was compared.", "properties": {"density": {"bar": "met", "least_change_taken_as_resolved": "12%"}, "Young's modulus": {"bar": "missed, with an error in a change of 21% (23% among films), against a bar of 11% and 64% for predicting no change", "least_change_taken_as_resolved": "26%"}, "refractive index": {"bar": "missed, with an error in a change of 4.1% among films, against a bar of 3.5% and 19% for predicting no change", "least_change_taken_as_resolved": "7%"}, "dielectric constant κ": {"bar": "missed, with an error in a change of 37% (45% among films), against a bar of 15% and 90% for predicting no change", "least_change_taken_as_resolved": "45%"}, "Tauc gap": {"bar": "missed, with an error in a change of 23%, against a bar of 9% and 39% for predicting no change", "least_change_taken_as_resolved": "26%"}, "mean bond length": {"bar": "missed, with an error in a change of 2.7% among films, against a bar of 2% and 22% for predicting no change", "least_change_taken_as_resolved": "4%"}, "mean coordination number": {"bar": "missed, with an error in a change of 13% (15% among films), against a bar of 10% and 69% for predicting no change", "least_change_taken_as_resolved": "17%"}}}, "caution": "Some of these results are doubtful; see the notes after them.", "atoms_in_the_cell": {"B": 14, "N": 30, "O": 29, "Si": 22, "Y": 6}, "density_g_per_cm3": 2.938, "youngs_modulus_gpa": 104.403, "mean_coordination": 3.952, "mean_bond_length_angstrom": 1.768, "formation_energy_ev_per_atom": -1.973, "static_dielectric_constant": 7.719, "refractive_index": 1.808, "tauc_gap_ev": 4.98, "bulk_modulus_gpa": 84.595, "shear_modulus_gpa": 40.331, "electronic_dielectric_constant": 3.189, "hse06_gap_between_levels_at_gamma_ev": 4.927, "failures": [], "structure_from_the_learned_potential": {"cubic_cell_side_angstrom": 10.736, "positions_angstrom": {"B": [[6.803, 9.781, 1.057], [1.4, 9.311, 1.289], [2.222, 4.762, 4.352], [5.58, 2.767, 3.691], [3.634, 4.755, 2.413], [0.736, 7.649, 8.037], [10.489, 0.54, 7.007], [5.139, 10.22, 7.815], [1.829, 1.13, 0.857], [5.202, 5.459, 1.557], [8.253, 1.207, 1.109], [9.567, 6.571, 9.469], [7.958, 7.852, 0.019], [3.821, 6.645, 3.733]], "N": [[3.079, 8.47, 6.207], [5.892, 9.167, 1.979], [1.666, 4.297, 0.188], [9.414, 3.503, 4.251], [6.311, 9.696, 7.602], [10.642, 3.439, 1.58], [7.57, 6.663, 3.559], [0.131, 1.798, 6.199], [7.341, 4.14, 9.265], [1.435, 1.183, 10.249], [4.181, 4.496, 1.109], [10.103, 2.979, 9.509], [2.403, 4.32, 2.99], [3.69, 4.463, 8.961], [4.27, 10.386, 4.258], [1.43, 0.054, 1.781], [4.991, 1.85, 2.688], [6.998, 0.502, 1.076], [6.405, 5.854, 0.891], [2.231, 1.459, 4.313], [7.723, 1.688, 8.951], [2.771, 6.07, 4.678], [3.818, 10.502, 8.099], [3.94, 8.042, 3.675], [4.558, 5.746, 2.902], [8.145, 6.866, 9.636], [9.514, 0.628, 0.471], [7.235, 9.044, 10.629], [10.216, 0.399, 8.37], [10.285, 0.285, 3.374]], "O": [[10.298, 7.454, 8.704], [4.711, 2.489, 4.872], [5.518, 2.437, 10.67], [6.522, 3.652, 3.755], [5.697, 6.33, 8.983], [7.99, 7.265, 6.034], [1.626, 9.551, 4.191], [8.476, 1.121, 5.26], [3.379, 6.488, 10.348], [2.712, 2.269, 7.0], [4.004, 7.986, 8.643], [8.653, 9.226, 4.228], [5.296, 2.43, 8.111], [4.339, 0.267, 0.388], [8.537, 7.464, 1.211], [1.147, 6.763, 7.039], [2.444, 2.153, 1.537], [8.285, 2.311, 1.892], [10.201, 10.191, 6.134], [2.449, 8.645, 0.945], [3.72, 6.125, 7.133], [6.242, 8.658, 4.774], [1.499, 8.749, 8.358], [8.608, 4.86, 1.981], [1.749, 3.964, 5.362], [10.152, 5.53, 10.109], [0.048, 8.988, 1.311], [8.764, 3.351, 6.906], [6.018, 5.286, 6.317]], "Si": [[10.355, 10.543, 1.695], [5.28, 9.129, 3.51], [3.123, 9.167, 4.659], [1.682, 2.339, 5.765], [4.024, 6.198, 8.824], [10.547, 1.286, 9.777], [3.955, 1.284, 3.975], [10.724, 4.11, 10.644], [1.263, 0.27, 3.554], [7.784, 6.245, 1.984], [3.184, 4.822, 10.515], [6.385, 2.651, 9.294], [6.922, 5.662, 9.901], [7.733, 7.943, 4.576], [9.397, 2.486, 5.576], [3.02, 9.044, 7.835], [2.557, 6.823, 6.204], [9.236, 3.476, 2.566], [8.625, 3.084, 8.587], [1.58, 3.53, 1.727], [5.426, 1.264, 1.112], [9.354, 10.561, 4.77]], "Y": [[8.096, 10.275, 8.865], [6.025, 7.447, 6.935], [3.355, 1.8, 9.117], [4.438, 3.888, 6.759], [4.42, 8.741, 0.223], [7.697, 4.972, 5.056]]}}, "structure_relaxed_by_dft": {"cubic_cell_side_angstrom": 10.731, "positions_angstrom": {"B": [[6.821, 9.774, 1.055], [1.412, 9.278, 1.315], [2.207, 4.77, 4.35], [5.582, 2.789, 3.681], [3.617, 4.767, 2.41], [0.731, 7.658, 8.037], [10.482, 0.539, 6.996], [5.138, 10.236, 7.815], [1.86, 1.099, 0.874], [5.2, 5.448, 1.558], [8.251, 1.214, 1.104], [9.56, 6.562, 9.467], [7.948, 7.856, 10.726], [3.799, 6.658, 3.718]], "N": [[3.101, 8.463, 6.214], [5.899, 9.142, 1.964], [1.675, 4.263, 0.177], [9.404, 3.517, 4.246], [6.308, 9.702, 7.594], [10.637, 3.45, 1.581], [7.573, 6.669, 3.548], [0.127, 1.786, 6.175], [7.341, 4.114, 9.261], [1.448, 1.148, 10.267], [4.183, 4.479, 1.116], [10.107, 2.962, 9.513], [2.385, 4.335, 2.986], [3.735, 4.428, 8.974], [4.265, 10.394, 4.244], [1.455, 0.028, 1.811], [4.991, 1.866, 2.692], [7.001, 0.499, 1.11], [6.398, 5.857, 0.884], [2.233, 1.476, 4.322], [7.731, 1.659, 8.948], [2.754, 6.081, 4.668], [3.814, 10.503, 8.113], [3.91, 8.056, 3.657], [4.544, 5.756, 2.9], [8.137, 6.853, 9.608], [9.52, 0.631, 0.481], [7.239, 9.057, 10.601], [10.242, 0.406, 8.361], [10.282, 0.296, 3.382]], "O": [[10.3, 7.455, 8.717], [4.707, 2.515, 4.873], [5.523, 2.415, 10.658], [6.519, 3.683, 3.747], [5.694, 6.31, 8.982], [7.993, 7.292, 6.023], [1.611, 9.563, 4.246], [8.449, 1.143, 5.247], [3.356, 6.468, 10.331], [2.705, 2.279, 7.008], [4.023, 7.971, 8.635], [8.604, 9.256, 4.191], [5.306, 2.394, 8.094], [4.326, 0.268, 0.42], [8.53, 7.461, 1.184], [1.125, 6.785, 7.018], [2.45, 2.138, 1.558], [8.273, 2.332, 1.871], [10.137, 10.184, 6.135], [2.462, 8.611, 0.966], [3.668, 6.094, 7.153], [6.21, 8.637, 4.767], [1.515, 8.744, 8.373], [8.606, 4.869, 1.969], [1.737, 3.975, 5.369], [10.152, 5.52, 10.101], [0.051, 8.976, 1.323], [8.766, 3.343, 6.909], [6.017, 5.298, 6.319]], "Si": [[10.363, 10.539, 1.704], [5.264, 9.124, 3.489], [3.123, 9.176, 4.668], [1.677, 2.35, 5.766], [4.025, 6.177, 8.82], [10.564, 1.269, 9.785], [3.957, 1.301, 3.98], [10.724, 4.102, 10.639], [1.262, 0.276, 3.576], [7.779, 6.25, 1.971], [3.191, 4.801, 10.513], [6.392, 2.623, 9.281], [6.922, 5.643, 9.895], [7.713, 7.958, 4.558], [9.392, 2.494, 5.565], [3.034, 9.04, 7.839], [2.548, 6.824, 6.196], [9.225, 3.484, 2.559], [8.635, 3.063, 8.591], [1.581, 3.515, 1.73], [5.433, 1.262, 1.128], [9.322, 10.574, 4.755]], "Y": [[8.131, 10.244, 8.789], [6.041, 7.456, 6.95], [3.348, 1.817, 9.121], [4.454, 3.878, 6.761], [4.414, 8.747, 0.209], [7.699, 4.993, 5.051]]}}, "notes_on_the_results": {"known_limit": "Over the 6 cells of amorphous Si₅₁B₃₄Y₁₅ oxynitride with 51% N, 5 of the 85 B atoms have only two neighbours. The learned potential's fast quench often leaves such atoms, so boron's coordination here, and the properties that depend on it, needn't be a real glass's."}, "run_times": ["melt and quench on the learned potential PET-MAD-S 1.6 (with VASP's single points, to correct its pressure), 6 runs (98 to 103 atoms): 3,159 to 7,784 s each on 4 vCPUs (AMD EPYC, Intel Xeon).", "r²SCAN+rVV10 relaxation in VASP, 6 runs (98 to 103 atoms): 177 to 1,131 s each on 16 vCPUs (AMD EPYC, Intel Xeon).", "r²SCAN response to a field in VASP, 4 runs (98 to 103 atoms): 744 to 1,619 s each on 16 vCPUs (AMD EPYC, Intel Xeon).", "r²SCAN+rVV10 force constants in VASP, 4 runs (98 to 103 atoms): 338 to 786 s each on 16 vCPUs (AMD EPYC, Intel Xeon).", "r²SCAN+rVV10 elastic constants in VASP, 6 runs (98 to 103 atoms): 555 to 998 s each on 16 vCPUs (AMD EPYC, Intel Xeon).", "HSE06 levels in VASP, 4 runs (98 to 103 atoms): 126 to 215 s each on 16 vCPUs (AMD EPYC, Intel Xeon).", "r²SCAN optical spectrum in VASP, 4 runs (98 to 103 atoms): 472 to 733 s each on 16 vCPUs (AMD EPYC, Intel Xeon)."]}